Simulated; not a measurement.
{"material": "amorphous Hf₅₅Ti₄₅ oxide", "nominal_atomic_percent": {"Hf": 18.33, "O": 66.67, "Ti": 15.0}, "how_its_cells_were_made": "The learned potential PET-MAD-S 1.6 cooled 6 melts of about 100 atoms (starting temperature 3800 to 4400 K) at 84 to 96 K/ps, with its pressure corrected to DFT's, to 45% of their starting temperature, and then to 300 K in a few ps. VASP, in r²SCAN+rVV10 without spin, then relaxed each glass's atoms and volume at 0 K. Springs kept the hot anions from pairing. So fast a quench leaves more disorder than a real glass has, and the composition may really crystallise or unmix.", "cell": "Number 4 of 6. One cell's values scatter about the glass's.", "atoms_in_the_cell": {"Hf": 18, "O": 66, "Ti": 15}, "structure": {"method": "A learned potential's quench, last relaxed in r²SCAN+rVV10 by our DFT code.", "cubic_cell_side_angstrom": 10.392, "positions_angstrom": {"Hf": [[2.98, 10.11, 2.81], [2.29, 6.27, 7.56], [7.76, 4.36, 2.67], [4.28, 5.75, 10.21], [9.01, 9.64, 9.8], [1.5, 8.0, 0.18], [10.33, 2.65, 7.85], [9.24, 7.37, 7.68], [2.3, 5.38, 2.45], [1.74, 10.03, 7.48], [4.34, 4.92, 5.08], [3.22, 1.04, 10.22], [6.25, 5.59, 7.58], [1.26, 7.91, 4.81], [9.64, 9.82, 2.62], [6.51, 0.8, 4.25], [9.25, 2.19, 0.57], [4.94, 8.87, 9.31]], "O": [[7.38, 2.98, 0.58], [3.09, 6.95, 1.36], [7.0, 1.13, 8.91], [10.22, 8.9, 0.95], [2.45, 8.16, 6.73], [5.07, 0.2, 0.07], [6.05, 4.84, 9.73], [2.47, 4.71, 9.79], [9.31, 3.16, 2.35], [8.73, 1.62, 6.89], [5.61, 6.84, 0.99], [5.77, 7.08, 8.92], [9.8, 0.94, 4.03], [0.79, 6.2, 1.07], [6.91, 8.88, 0.01], [8.44, 9.32, 7.87], [1.42, 4.16, 7.6], [3.26, 9.97, 8.8], [0.26, 6.59, 6.32], [7.62, 2.55, 4.35], [6.26, 4.57, 5.78], [8.0, 5.69, 1.2], [4.41, 2.6, 9.38], [6.56, 7.11, 3.51], [1.18, 9.2, 3.21], [8.91, 7.58, 9.74], [4.48, 1.21, 4.12], [0.66, 3.54, 4.52], [2.51, 9.66, 0.87], [5.76, 9.24, 4.9], [1.03, 6.18, 3.81], [9.93, 3.67, 9.67], [6.05, 1.43, 2.27], [0.85, 1.32, 6.58], [2.64, 5.65, 5.74], [8.76, 5.22, 4.15], [8.33, 0.39, 1.01], [8.05, 5.9, 8.41], [9.8, 1.13, 9.26], [3.32, 3.6, 3.8], [7.93, 10.07, 5.51], [9.37, 8.26, 4.01], [3.23, 7.4, 9.26], [3.66, 3.08, 6.4], [1.95, 1.24, 3.88], [0.28, 9.29, 6.09], [5.55, 9.44, 7.52], [3.39, 1.55, 1.74], [4.09, 5.11, 8.02], [3.29, 0.15, 6.16], [0.66, 6.45, 8.89], [4.02, 4.33, 1.35], [7.81, 7.26, 6.2], [5.85, 4.03, 3.2], [6.9, 3.54, 7.88], [4.95, 6.88, 6.2], [9.28, 3.99, 6.51], [3.28, 8.53, 4.3], [1.97, 1.93, 8.8], [6.28, 1.53, 6.21], [4.9, 9.25, 2.29], [1.35, 3.71, 1.76], [7.49, 9.73, 3.02], [0.61, 9.03, 8.89], [0.32, 1.14, 1.65], [4.01, 6.08, 3.51]], "Ti": [[7.56, 3.13, 6.06], [6.42, 10.23, 1.39], [4.51, 2.98, 2.49], [3.11, 1.69, 5.22], [9.67, 0.43, 5.71], [4.42, 8.61, 5.88], [7.37, 6.66, 10.22], [0.68, 2.49, 2.96], [0.73, 5.03, 10.09], [5.01, 7.4, 2.62], [7.62, 8.18, 4.62], [7.05, 0.25, 7.35], [10.24, 5.02, 5.11], [6.31, 2.9, 9.46], [3.06, 3.39, 8.14]]}}, "density": {"method": "The volume that VASP's r²SCAN+rVV10 gave after the learned potential's quench.", "known_error": "It was 4% from the measured density (root mean square) in 45 oxide glasses and dense films.", "g_per_cm3": 7.38}, "thermal_conductivity": {"method": "Calculated by the harmonic theory of Allen and Feldman, in r²SCAN+rVV10 without spin, by our plane-wave PAW DFT code. That relaxed the cell's atoms again at its volume, to 0.003 eV/Å, and found its force constants by perturbation theory, at 500 eV and Γ. They were interpolated to 4×4×4 wavevectors, with the long-ranged forces of the Born charges. A mode's diffusivity sums its couplings to the others by the heat flux, and we gave that sum's delta function a Gaussian's standard deviation of 1.2 meV, which is four spacings of the lower half of the modes. The modes have Bose–Einstein statistics, and the structure is frozen at every temperature. Anharmonicity, the long free paths of sound waves, any electrons' heat and a film's interfaces are left out.", "known_error": "It usually reads low, and it failed its check on films. For about 55 bulk oxide glasses at room temperature, it gave a median 0.8 of the measured value, and 0.65 to 1.1 for eight in ten. About a quarter of those were measured as diffusivities, which we multiplied by our own heat capacities. For 19 oxide and nitride films the median was 0.8 too, but that range was 0.5 to 1.6, and it predicted the changes between one laboratory's films no better than assuming none. In–Zn and In–Ga–Zn oxides read 0.45 to 0.75, and no oxide of Hf or Zr could be checked. Other temperatures are nearly unchecked, and the cold values can be much lower still, as Si₃N₄'s was at 100 K.", "cautions": ["Some of these results are doubtful; see the notes after them."], "at_300_k_w_per_m_k": 0.926, "along_x_y_and_z_at_300_k_w_per_m_k": [0.897, 0.904, 0.978], "by_temperature_w_per_m_k": {"100 K": 0.404, "150 K": 0.591, "200 K": 0.738, "250 K": 0.847, "300 K": 0.926, "400 K": 1.03, "500 K": 1.08, "600 K": 1.12}, "notes_on_the_results": {"cautions": ["In this cell, some interpolated modes away from Γ are imaginary, and are left out."]}}, "dielectric_response": {"method": "Perturbation theory in r²SCAN+rVV10 by our DFT code, on a shifted 2×2×2 mesh, with the ions' part from the harmonic modes at Γ. One soft mode can dominate that part in a cell.", "known_error": "These weren't themselves checked against measurements. In 356 oxide cells both constants were a median 2% above those of a method in VASP, whose static constant erred by about 25% against measured oxides. That one was 1.6 to 1.8 times too high for five of nine films with much La or Zr, and only 0.4 to 0.6 of the four highest measured constants, those of Nb₂O₅, SrTa₂O₆, LaLuO₃ and a bismuth borate.", "electronic_dielectric_constant": 5.09, "static_dielectric_constant": 30.2, "mean_born_charges_e": {"Hf": 5.28, "O": -2.58, "Ti": 5.03}}, "run_times": ["r²SCAN+rVV10 relaxation, perturbation theory with a field and Allen–Feldman sums in our DFT code (99 atoms): 642 s on 16 vCPUs (AMD EPYC)."]}